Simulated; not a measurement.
{"formula": "C11H13N3O3", "space_group": "P2_1", "property": "electric field gradients and quadrupole couplings", "method": {"name": "r²SCAN+rVV10", "program": "dft", "known_error": "In our tests on 74 crystals, 83 quadrupole couplings of various elements lay typically 10% from the measured ones, and within 25% four times in five, though small ones can be far off."}, "notes": ["The gradients are for atoms at rest. Vzz is the tensor's principal value of largest size. A coupling is the size of eQVzz/h, for the isotope's tabulated quadrupole moment Q (Stone, IAEA, INDC(NDS)-0833, 2021). A site's number counts its element's sites in the structure's order.", "Our tests had no ²H, and no ¹⁴N in a molecule. Where water or a CH₃, NH₃ or NH₄ group turns, a measured coupling is an average, and can be far smaller.", "The remaining notes are on the crystal's structure and ground state.", "In a crystal of molecules, the gap in r²SCAN+rVV10 was typically 35 to 45% narrower than by G₀W₀ in our tests."], "caution": "Some of these results are doubtful; see the notes after them.", "structure": {"cell": {"a": 3.845, "b": 13.764, "c": 10.235, "beta": 93.92}, "sites": [["C", "2a", 0.0122, 0, 0.3929], ["C", "2a", 0.0806, 0.0818, 0.3201], ["C", "2a", 0.1407, 0.334, 0.0987], ["C", "2a", 0.1623, 0.4267, 0.1515], ["C", "2a", 0.2138, 0.8996, 0.2375], ["C", "2a", 0.2225, 0.0716, 0.1987], ["C", "2a", 0.2928, 0.2562, 0.1697], ["C", "2a", 0.2919, 0.1563, 0.116], ["C", "2a", 0.2932, 0.9767, 0.1585], ["C", "2a", 0.4511, 0.2769, 0.2934], ["C", "2a", 0.4611, 0.3718, 0.3381], ["H", "2a", -0.011, 0.2935, 0.5811], ["H", "2a", 0.0064, 0.3221, 0.004], ["H", "2a", 0.0262, 0.1522, 0.3606], ["H", "2a", 0.0478, 0.4886, 0.0984], ["H", "2a", 0.0969, 0.5075, 0.5124], ["H", "2a", 0.1861, 0.1926, 0.5994], ["H", "2a", 0.2658, 0.8257, 0.2077], ["H", "2a", 0.2949, 0.6676, 0.3558], ["H", "2a", 0.4185, 0.5647, 0.2994], ["H", "2a", 0.4129, 0.9637, 0.0674], ["H", "2a", 0.4127, 0.8887, 0.5665], ["H", "2a", 0.4307, 0.7209, 0.6443], ["H", "2a", 0.4699, 0.1795, 0.8326], ["O", "2a", 0.0201, 0.7238, 0.4441], ["O", "2a", 0.4273, 0.211, 0.9193], ["O", "2a", 0.4785, 0.6356, 0.3064], ["N", "2a", 0.0742, 0.9097, 0.3532], ["N", "2a", 0.3231, 0.4462, 0.2688], ["N", "2a", 0.354, 0.1347, 0.9965]], "relaxed_in": "r²SCAN+rVV10", "starting_structure": "a measured one from the Crystallography Open Database"}, "values": {"sites": {"C1": {"Vzz_1e21_V_per_m2": 3.02, "asymmetry": 0.62}, "C2": {"Vzz_1e21_V_per_m2": 3.06, "asymmetry": 0.19}, "C3": {"Vzz_1e21_V_per_m2": 3.11, "asymmetry": 0.15}, "C4": {"Vzz_1e21_V_per_m2": 3.03, "asymmetry": 0.7}, "C5": {"Vzz_1e21_V_per_m2": 2.99, "asymmetry": 0.65}, "C6": {"Vzz_1e21_V_per_m2": 3.32, "asymmetry": 0.42}, "C7": {"Vzz_1e21_V_per_m2": 3.03, "asymmetry": 0.46}, "C8": {"Vzz_1e21_V_per_m2": 1.38, "asymmetry": 0.43}, "C9": {"Vzz_1e21_V_per_m2": 2.86, "asymmetry": 0.15}, "C10": {"Vzz_1e21_V_per_m2": 3.08, "asymmetry": 0.11}, "C11": {"Vzz_1e21_V_per_m2": 3.05, "asymmetry": 0.66}, "H1": {"Vzz_1e21_V_per_m2": 2.89, "asymmetry": 0.11, "isotope": "2H", "quadrupole_coupling_size_MHz": 0.199, "highest_NQR_line_MHz": 0.155}, "H2": {"Vzz_1e21_V_per_m2": 2.91, "asymmetry": 0.07, "isotope": "2H", "quadrupole_coupling_size_MHz": 0.201, "highest_NQR_line_MHz": 0.154}, "H3": {"Vzz_1e21_V_per_m2": 2.79, "asymmetry": 0.05, "isotope": "2H", "quadrupole_coupling_size_MHz": 0.193, "highest_NQR_line_MHz": 0.147}, "H4": {"Vzz_1e21_V_per_m2": 2.72, "asymmetry": 0.08, "isotope": "2H", "quadrupole_coupling_size_MHz": 0.188, "highest_NQR_line_MHz": 0.145}, "H5": {"Vzz_1e21_V_per_m2": 2.77, "asymmetry": 0.07, "isotope": "2H", "quadrupole_coupling_size_MHz": 0.192, "highest_NQR_line_MHz": 0.147}, "H6": {"Vzz_1e21_V_per_m2": 3.37, "asymmetry": 0.11, "isotope": "2H", "quadrupole_coupling_size_MHz": 0.233, "highest_NQR_line_MHz": 0.181}, "H7": {"Vzz_1e21_V_per_m2": 2.81, "asymmetry": 0.07, "isotope": "2H", "quadrupole_coupling_size_MHz": 0.194, "highest_NQR_line_MHz": 0.149}, "H8": {"Vzz_1e21_V_per_m2": 2.73, "asymmetry": 0.14, "isotope": "2H", "quadrupole_coupling_size_MHz": 0.188, "highest_NQR_line_MHz": 0.148}, "H9": {"Vzz_1e21_V_per_m2": 2.54, "asymmetry": 0.11, "isotope": "2H", "quadrupole_coupling_size_MHz": 0.175, "highest_NQR_line_MHz": 0.136}, "H10": {"Vzz_1e21_V_per_m2": 2.87, "asymmetry": 0.04, "isotope": "2H", "quadrupole_coupling_size_MHz": 0.198, "highest_NQR_line_MHz": 0.151}, "H11": {"Vzz_1e21_V_per_m2": 2.77, "asymmetry": 0.08, "isotope": "2H", "quadrupole_coupling_size_MHz": 0.191, "highest_NQR_line_MHz": 0.147}, "H12": {"Vzz_1e21_V_per_m2": 2.87, "asymmetry": 0.04, "isotope": "2H", "quadrupole_coupling_size_MHz": 0.198, "highest_NQR_line_MHz": 0.151}, "H13": {"Vzz_1e21_V_per_m2": 2.2, "asymmetry": 0.28, "isotope": "2H", "quadrupole_coupling_size_MHz": 0.152, "highest_NQR_line_MHz": 0.125}, "O1": {"Vzz_1e21_V_per_m2": -11.5, "asymmetry": 0.94, "isotope": "17O", "quadrupole_coupling_size_MHz": 7.15, "highest_NQR_line_MHz": 1.91}, "O2": {"Vzz_1e21_V_per_m2": 19.5, "asymmetry": 0.36, "isotope": "17O", "quadrupole_coupling_size_MHz": 12.0, "highest_NQR_line_MHz": 3.53}, "O3": {"Vzz_1e21_V_per_m2": -10.4, "asymmetry": 0.88, "isotope": "17O", "quadrupole_coupling_size_MHz": 6.45, "highest_NQR_line_MHz": 1.74}, "N1": {"Vzz_1e21_V_per_m2": -8.52, "asymmetry": 0.25, "Vzz_axis": "at 58° to its shortest bond (to C)", "isotope": "14N", "quadrupole_coupling_size_MHz": 4.21, "highest_NQR_line_MHz": 3.42}, "N2": {"Vzz_1e21_V_per_m2": -8.57, "asymmetry": 0.29, "Vzz_axis": "at 59° to its shortest bond (to C)", "isotope": "14N", "quadrupole_coupling_size_MHz": 4.23, "highest_NQR_line_MHz": 3.49}, "N3": {"Vzz_1e21_V_per_m2": -11.9, "asymmetry": 0.35, "Vzz_axis": "at 39° to its shortest bond (to C)", "isotope": "14N", "quadrupole_coupling_size_MHz": 5.87, "highest_NQR_line_MHz": 4.92}}}, "ground_state": {"method": "r²SCAN+rVV10", "program": "dft", "energy_above_hull_meV_per_atom": 243, "magnetic_order": "none"}, "notes_on_the_results": {"notes": ["By Löwdin's projections, N1's p orbital along the axis of Vzz holds 1.57 electrons, and the two across it 1.17 each on average; N2's p orbital along the axis of Vzz holds 1.56 electrons, and the two across it 1.16 each on average; N3's p orbital along the axis of Vzz holds 1.55 electrons, and the two across it 1.02 each on average. These counts move charge from anions to cations, so they compare only between sites with like neighbours, and to about 0.03 electron. In our tests such counts followed large changes of a gradient, but not always those of about 10%.", "Where the asymmetry is near 1, Vzz's sign and axis say little.", "The remaining notes are on the crystal's structure and ground state.", "Its volume ends 6% smaller than in the measured structure from which it began. The calculation leaves out thermal and zero-point expansion."]}, "run_times": {"this_property": ["r²SCAN+rVV10 single point with electric field gradients (60 atoms, 80 k-points): 32 s on 16 vCPUs (AMD EPYC).", "r²SCAN+rVV10 single point (60 atoms, 80 k-points): 46 s on 16 vCPUs (AMD EPYC).", "Together these used 21 vCPU-minutes."]}}